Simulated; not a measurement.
{"conductor": "Al3Sc (L12)", "boundary": "Σ3 (112)[1-10] symmetric tilt boundary", "disorientation_deg": 60.0, "guest": "Ti in place of Al", "series": ["The resistance that guests add to the Σ3 (112)[1-10] symmetric tilt boundary of Al3Sc (L12)", "The resistance that Ti adds to conductors' grain boundaries"], "method": "Landauer transmission at zero bias between two semi-infinite perfect crystals, from plane-wave PAW DFT in our DFT code, in r²SCAN, PBEsol and LAK (the meta-GGA of Lebeda, Aschebrock and Kümmel), all on one structure. The junction's potential comes from a slab of 236 atoms, with about 15 Å or more of each crystal, k-points that span 38 Å or more, a Gaussian smearing of 0.1 eV and no search for lower electronic states. Each crystal's potential comes from a bulk run of its own. The plane waves fade out smoothly around 360 eV in r²SCAN, 330 eV in PBEsol and 570 eV in LAK. The conductance per area, G, is averaged over the electrons' energies at 300 K, with the atoms at rest, and is summed over 518 inequivalent k-points in r²SCAN, which the program refined. With G₁ and G₂ the perfect crystals' ballistic conductances, the specific resistance is 1/G − (1/G₁ + 1/G₂)/2, a formula that takes the arriving electrons' directions to be randomised. 1 fΩ m² is 10⁻¹⁵ Ω m². Those sizes and methods are of the cell with 1.22 guests per nm². The clean boundary has the same cutoffs, in its own repeat.", "structure_found_by": "The clean boundary is flat, ordered and at 0 K. 9,263 trials on interatomic potentials, ranked by the learned potential PET-MAD, proposed its forms, at the crystal's own composition. r²SCAN relaxed the best in a periodic bicrystal, whose boundaries are about 13 Å apart, and this is the lowest that ended soundly, or the simplest that ties with it. It was then set between two perfect crystals at r²SCAN's lattice, which were held at the offset of that bicrystal's grains, and r²SCAN relaxed the 19 Å between them again, in a slab with about 7 Å or more of each. At 0.61 guests per nm², a learned potential proposed the guest's sites, r²SCAN relaxed 6 of them, and the lowest sound one was taken. Each denser cell starts from that site in a smaller repeat, with no new search, so it needn't be the lowest form at its coverage, and whether it would form wasn't calculated. Every cell was relaxed as a bicrystal with guests at one of its two boundaries, whose grains could part and slide, and then between perfect crystals as the clean one was. The guests are an ordered array, and not a random one. The dilute guest had no moment over 0.1 μB, so no cell has spin.", "tests": "On 15 ordered grain boundaries in 11 conductors, 25 Å of each crystal in the slab changed the resistance by at most 0.5%. Relaxing a region about 10 Å thicker around each of those boundaries changed its resistance by at most 2%. As a second code, SIESTA with TBtrans repeated 200 of our smaller ordered boundaries in PBEsol, on the same structures and by the same formula. Of those, 95 had a guest, and 183 were drawn at random. It gave no result on 2 more. Our DFT code's whole resistance differed from SIESTA's by a median 1.3%, and by at most 20%. In seven null tests, in which the guest was the host's own atom in a shaken supercell, the resistance came within 1.5% of the clean boundary's, and our margin for a real change is twice that. Without the refined run, what the guests add in the main method moved by a median 0.2% of the clean boundary's resistance, and by at most 3%, in 51 cells of 19 cases. A null test at copper's coherent twin was then 3.6% off, so without that run the margin is 7% at a boundary that reflects under a tenth.", "lab_check": "We found no usable measurement of what a known amount of an impurity adds to a boundary's resistance. On elemental metals' clean boundaries this method missed its lab check, as in earlier studies, since real polycrystals resisted up to several times as much.", "the_dilute_site": {"about": "In r²SCAN, PBEsol and RPBE, on r²SCAN's structures, scaled to each method's lattice, at a fixed length and at 0 K. A negative energy favours the boundary over the guest's lowest such site in the bulk. In 20 tests, twice the area moved such an energy by about 0.04 eV on average (3 to 6% of the mean size), and by 0.2 eV at most. The lab check above isn't of these energies.", "sort": "in place of Al", "distance_from_the_boundary's_plane_A": 0.09, "segregation_energy_eV": {"r²SCAN": -1.25, "PBEsol": -1.25, "RPBE": -1.1}}, "by_coverage": [{"guests_per_nm2": 0.61, "guests'_spacing_along_their_rows_and_between_those_A": [13.6, 12.1], "doubts": ["Some of these results are doubtful; see the notes after them."], "results": {"r²SCAN": {"specific_resistance_fOhm_m2": 1.73, "conductance_per_fOhm_m2": 0.2854, "perfect_crystal's_ballistic_conductance_per_fOhm_m2": 0.562, "percent_of_channels_reflected": 49.3, "program's_estimate_of_the_k_sum's_error_in_the_conductance_percent": 0.7}, "PBEsol": {"specific_resistance_fOhm_m2": 1.69, "conductance_per_fOhm_m2": 0.289, "perfect_crystal's_ballistic_conductance_per_fOhm_m2": 0.564, "percent_of_channels_reflected": 48.8, "program's_estimate_of_the_k_sum's_error_in_the_conductance_percent": 0.8}, "LAK": {"specific_resistance_fOhm_m2": 1.74, "conductance_per_fOhm_m2": 0.2843, "perfect_crystal's_ballistic_conductance_per_fOhm_m2": 0.561, "percent_of_channels_reflected": 49.3, "program's_estimate_of_the_k_sum's_error_in_the_conductance_percent": 0.7}}, "clean_boundary's_specific_resistance_fOhm_m2": {"r²SCAN": 1.78, "PBEsol": 1.74, "LAK": 1.77}, "added_resistance_fOhm_m2": {"r²SCAN": -0.05, "PBEsol": -0.05, "LAK": -0.04}, "added_as_percent_of_the_clean": {"r²SCAN": -3, "PBEsol": -3, "LAK": -2}, "agreement": "The change is within our margin of 3% in every method.", "in_r²SCAN": {"guest's_neighbours_within_1.25_times_its_shortest_bonds_A": {"Al": [2.8, 2.8, 2.81, 2.81, 2.83, 2.83, 2.99, 3.27, 3.27], "Sc": [2.97, 2.97]}, "widening_over_the_clean_boundary_A": 0.0, "grains'_slide_from_the_start_A": 0.09, "largest_change_in_a_distance_under_3.5_A_from_the_start_A": 0.03, "guest's_Bader_charge_e": 0.75}, "notes_on_the_results": {"doubts": ["In r²SCAN and PBEsol and LAK this cell or the clean one lacks the second, refined self-consistent run, so their difference is less sure.", "In the transmission's longer slab r²SCAN leaves a force of 0.10 eV/Å on a relaxed atom."]}}, {"guests_per_nm2": 1.22, "guests'_spacing_along_their_rows_and_between_those_A": [7.1, 11.6], "doubts": ["Some of these results are doubtful; see the notes after them."], "results": {"r²SCAN": {"specific_resistance_fOhm_m2": 1.74, "conductance_per_fOhm_m2": 0.2838, "perfect_crystal's_ballistic_conductance_per_fOhm_m2": 0.562, "percent_of_channels_reflected": 49.5, "program's_estimate_of_the_k_sum's_error_in_the_conductance_percent": 0.7}, "PBEsol": {"specific_resistance_fOhm_m2": 1.72, "conductance_per_fOhm_m2": 0.2866, "perfect_crystal's_ballistic_conductance_per_fOhm_m2": 0.565, "percent_of_channels_reflected": 49.2, "program's_estimate_of_the_k_sum's_error_in_the_conductance_percent": 0.7}, "LAK": {"specific_resistance_fOhm_m2": 1.75, "conductance_per_fOhm_m2": 0.2829, "perfect_crystal's_ballistic_conductance_per_fOhm_m2": 0.561, "percent_of_channels_reflected": 49.6, "program's_estimate_of_the_k_sum's_error_in_the_conductance_percent": 0.8}}, "clean_boundary's_specific_resistance_fOhm_m2": {"r²SCAN": 1.78, "PBEsol": 1.74, "LAK": 1.77}, "added_resistance_fOhm_m2": {"r²SCAN": -0.03, "PBEsol": -0.02, "LAK": -0.02}, "added_as_percent_of_the_clean": {"r²SCAN": -2, "PBEsol": -1, "LAK": -1}, "agreement": "The change is within our margin of 3% in every method.", "in_r²SCAN": {"guest's_neighbours_within_1.25_times_its_shortest_bonds_A": {"Al": [2.8, 2.8, 2.82, 2.82, 2.84, 2.84, 2.96, 3.24, 3.24], "Sc": [2.97, 2.97]}, "widening_over_the_clean_boundary_A": -0.02, "grains'_slide_from_the_start_A": 0.24, "largest_change_in_a_distance_under_3.5_A_from_the_start_A": 0.18, "guest's_Bader_charge_e": 0.75}, "notes_on_the_results": {"doubts": ["In r²SCAN and PBEsol and LAK this cell or the clean one lacks the second, refined self-consistent run, so their difference is less sure.", "In the transmission's longer slab r²SCAN leaves a force of 0.10 eV/Å on a relaxed atom."]}}], "the_boundary": {"about": "In r²SCAN, for the clean boundary in the periodic bicrystal. A bond joins unlike atoms within 3.61 Å. An atom is disturbed if its neighbours lie, as a root mean square, over a tenth of the shortest bond from their places in either grain.", "lattice_constants_A": [4.087, 4.087, 4.087], "energy_J_m2": 0.94, "excess_volume_A3_per_A2": 0.29, "repeat's_area_A2": 81.8, "the_boundary's_plane_is": "no mirror or glide plane", "disturbed_atoms_per_nm2": 31.8, "net_bonds_missing_per_nm2": 4.9, "shortest_distances_A": {"bicrystal": {"Al–Al": 2.67, "Al–Sc": 2.76, "Sc–Sc": 3.05}, "bulk": {"Al–Al": 2.89, "Al–Sc": 2.89, "Sc–Sc": 4.09}}}, "structure_at_1.22_guests_per_nm2": {"guest's_place_among_the_atoms_between_counted_from_0": 44, "repeat_in_the_plane_A": [[11.5587, 0.0, 0.0], [0.0, 7.0782, 0.0]], "lower_crystal": {"fills_the_heights_below_A": 3.107, "vectors_A": [[5.7793, 0.0, 0.0], [0.0, 7.0782, 0.0], [-2.8897, 2.3594, 1.6684]], "atoms_A": [["Sc", 5.78, 2.253, 6.026], ["Al", 4.335, 2.253, 8.529], ["Al", 7.224, 2.253, 8.529], ["Al", 5.78, 4.612, 7.695]]}, "atoms_between_A": [["Al", 1.449, 2.257, 3.521], ["Al", 4.331, 2.257, 3.52], ["Al", 7.229, 2.257, 3.52], ["Al", 10.11, 2.257, 3.521], ["Al", 0.0, 6.964, 4.362], ["Al", 5.78, 6.965, 4.361], ["Sc", 8.669, 6.969, 4.355], ["Sc", 2.89, 6.969, 4.355], ["Al", 10.117, 4.612, 5.203], ["Al", 1.442, 4.612, 5.203], ["Al", 4.338, 4.613, 5.203], ["Al", 7.221, 4.613, 5.203], ["Al", 8.669, 2.255, 6.015], ["Al", 2.89, 2.255, 6.015], ["Sc", 5.78, 2.246, 6.02], ["Sc", 0.0, 2.244, 6.022], ["Al", 10.113, 6.954, 6.858], ["Al", 1.446, 6.954, 6.858], ["Al", 4.336, 6.955, 6.858], ["Al", 7.223, 6.955, 6.858], ["Al", 0.0, 4.601, 7.725], ["Al", 5.78, 4.602, 7.729], ["Sc", 2.893, 4.607, 7.743], ["Sc", 8.666, 4.607, 7.743], ["Al", 7.218, 2.238, 8.495], ["Al", 4.341, 2.238, 8.495], ["Al", 10.118, 2.235, 8.5], ["Al", 1.441, 2.235, 8.5], ["Sc", 0.0, 6.957, 9.349], ["Sc", 5.78, 6.965, 9.355], ["Al", 8.667, 6.947, 9.368], ["Al", 2.892, 6.947, 9.368], ["Al", 1.464, 4.645, 10.314], ["Al", 10.095, 4.645, 10.314], ["Al", 7.244, 4.654, 10.332], ["Al", 4.315, 4.654, 10.332], ["Sc", 8.663, 2.247, 10.9], ["Sc", 2.897, 2.247, 10.9], ["Al", 5.78, 2.306, 10.945], ["Al", 0.0, 2.275, 10.95], ["Al", 1.513, 6.94, 11.873], ["Al", 10.046, 6.941, 11.874], ["Al", 4.31, 6.938, 11.897], ["Al", 7.249, 6.938, 11.897], ["Ti", 5.78, 4.68, 12.72], ["Sc", 0.0, 4.683, 12.872], ["Al", 4.373, 2.268, 13.244], ["Al", 7.186, 2.267, 13.244], ["Al", 10.104, 2.221, 13.246], ["Al", 1.456, 2.221, 13.246], ["Sc", 8.613, 4.69, 13.594], ["Sc", 2.946, 4.69, 13.594], ["Al", 10.166, 6.937, 14.602], ["Al", 1.393, 6.937, 14.602], ["Al", 4.418, 6.934, 14.604], ["Al", 7.142, 6.934, 14.604], ["Al", 2.898, 2.269, 15.537], ["Al", 8.661, 2.269, 15.537], ["Sc", 0.0, 2.235, 15.594], ["Sc", 5.78, 2.242, 15.608], ["Al", 10.135, 4.635, 16.152], ["Al", 1.424, 4.635, 16.152], ["Al", 4.35, 4.63, 16.195], ["Al", 7.209, 4.63, 16.195], ["Sc", 2.894, 6.94, 17.13], ["Sc", 8.666, 6.94, 17.13], ["Al", 0.0, 6.933, 17.121], ["Al", 5.78, 6.936, 17.131], ["Al", 10.105, 2.222, 17.99], ["Al", 1.454, 2.222, 17.99], ["Al", 4.328, 2.218, 17.999], ["Al", 7.231, 2.218, 17.999], ["Sc", 0.0, 4.589, 18.745], ["Al", 2.889, 4.587, 18.769], ["Al", 8.67, 4.587, 18.769], ["Sc", 5.78, 4.589, 18.757], ["Al", 4.333, 6.936, 19.639], ["Al", 1.446, 6.933, 19.634], ["Al", 10.113, 6.933, 19.634], ["Al", 7.227, 6.936, 19.639], ["Al", 5.78, 2.232, 20.48], ["Al", 0.0, 2.234, 20.477], ["Sc", 8.671, 2.228, 20.469], ["Sc", 2.888, 2.228, 20.469], ["Al", 7.23, 4.593, 21.294], ["Al", 4.329, 4.593, 21.294], ["Al", 1.449, 4.593, 21.293], ["Al", 10.111, 4.593, 21.293], ["Al", 8.67, 6.948, 22.138], ["Al", 2.89, 6.948, 22.138], ["Sc", 0.0, 6.948, 22.135], ["Sc", 5.78, 6.948, 22.137]], "upper_crystal": {"fills_the_heights_above_A": 22.561, "vectors_A": [[-5.7793, 0.0, 0.0], [0.0, -7.0782, 0.0], [2.8897, -2.3594, 1.6684]], "atoms_A": [["Sc", 5.78, 4.599, 18.807], ["Al", 7.224, 4.599, 21.309], ["Al", 4.335, 4.599, 21.309], ["Al", 5.78, 2.239, 20.475]]}}, "run_times": ["r²SCAN relaxation between two leads, in our DFT code (156 atoms): 12 s on one H200.", "r²SCAN relaxation of a bicrystal and its third vector, in our DFT code, 4 runs (120 to 240 atoms): 41 to 144 s each on 32 vCPUs (AMD EPYC, AMD EPYC 9755, Intel Xeon).", "r²SCAN relaxation between two leads, in our DFT code, 2 runs (156 to 312 atoms): 118 to 247 s each on 32 vCPUs (AMD EPYC, AMD EPYC 9755).", "r²SCAN transmission in our DFT code, 2 runs (236 to 472 atoms): 216 to 490 s each on one H100.", "PBEsol transmission in our DFT code, 3 runs (236 to 472 atoms): 114 to 454 s each on one H100.", "LAK transmission in our DFT code, 2 runs (236 to 472 atoms): 340 to 4,094 s each on one H100.", "r²SCAN transmission in our DFT code (236 atoms): 3,003 s on 32 vCPUs (AMD EPYC).", "LAK transmission in our DFT code (236 atoms): 2,764 s on 32 vCPUs (AMD EPYC)."]}